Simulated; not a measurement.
{"material": "amorphous SiO₂/largely crystalline HfO₂ with an oxide layer of 75% Sr and 25% Ca", "family": "dipole layers between amorphous silica and largely crystalline hafnia", "design": {"dopant": "Sr", "codopant": "Ca", "share": 25}, "added_cations_1e14_per_cm2": {"Ca": 1.81, "Sr": 5.44}, "method": "Learned potentials made this structure. NEP89 quenched the two films, and PET-MAD relaxed them, and then, with every mass set to 25 u, melted the middle of the stack at 5000 K, held it at 3200 K for 4.5 ps, cooled it to 1400 K in 9 ps and then to 100 K, and relaxed it. r²SCAN in our DFT code at 500 eV (PAW, Γ point, dipole correction) then relaxed it for up to 12 steps, towards 0.12 eV/Å. Atoms tagged 0 stayed where the potentials put them, and those tagged 2 moved as one body. The undoped stacks' and crystalline oxides' values were calculated beforehand in our DFT code, with the same PAW files. A threshold shift is the vacuum step of a blank, which is the same stack with a layer of HfO₂, less this stack's.", "check_against_measurements": {"summary": "This method missed its check against measured shifts twice. At first, against the stack with no layer, only three of La, Al, Y, Mg and Sc had the right sign, where four were asked. The blank was brought in after that, and Ti, Ta, Sr and three lanthanides were tried, the last with Y standing in for them in the melt. Differences between layers were then 0.32 V off (root mean square), where 0.25 was allowed and predicting no change gives 0.44. Against the blank, ten of the 11 shifts were too negative, and two of the three measured as positive weren't reproduced. The most negative shift was about twice the largest reported for it, and for the four new elements with negative measured shifts, differences were no better than predicting none. So the check supports a large change's direction, and not its size. Most measured doses are unknown, and two values are inferred from abstracts. The other elements, and the gap, thickness and energy, are unchecked.", "properties": {"threshold shift": {"bar": "missed, with differences between layers 0.32 V off, where 0.25 was allowed and predicting no change gives 0.44, and two of three measured positive shifts not reproduced", "least_change_taken_as_resolved": "0.75 V"}}}, "limits": "There is no silicon channel, gate metal or fixed charge, and the layer was put at the interface by hand. The potentials have no explicit long-range electrostatics. PET-MAD's energies favour large dipoles more than r²SCAN's do, so it probably exaggerates differences between layers. The slab's free faces can set its gap. The melt's height is fixed by an assumed volume for each oxide, which the added thickness mostly repeats.", "zero_of_the_shifts": "The blank only adds HfO₂ to HfO₂, which should shift nothing, yet its vacuum step lies 0.26 ± 0.05 V from that of the stack with no layer, for an unknown cause. So the zero of these shifts is unsure by about that much, and those from the blank were mostly more negative than the measured ones.", "cells": 127, "threshold_shift_V": {"mean": -1.085, "standard_error": 0.088}, "added_thickness_angstrom": {"mean": 2.393, "standard_error": 0.026}, "slab_gap_r2SCAN_plus_HSE06_opening_eV": {"mean": 4.699, "standard_error": 0.053}, "energy_per_cation_from_crystalline_oxide_eV": {"mean": -1.032, "standard_error": 0.03}, "single_cells_shifts_V": [1.35, -0.43, -1.54, -1.13, -1.85, 0.79, -0.72, -2.85, -1.63, 1.35, -1.38, -0.53, -1.5, 0.6, 0.51, -0.17, -2.73, -1.39, -1.89, -0.08, -1.71, -0.99, -0.12, 0.09, -2.32, 0.27, -1.36, -0.37, -0.95, -1.17, -0.48, -1.27, -2.84, -0.32, 0.47, -1.16, -1.18, -0.65, 0.84, -0.52, -1.65, -1.24, -0.82, -0.45, -1.55, -3.01, -1.39, -0.55, -0.89, -1.28, -2.19, -1.08, -1.56, -0.48, 0.32, -0.67, -0.85, -1.15, -3.23, -0.68, -2.45, -2.99, -0.54, -1.73, -0.59, -0.38, -1.12, -3.03, -0.13, -0.39, -0.79, 0.45, -1.16, -1.06, -0.62, -1.04, -0.84, -0.84, -2.4, -1.46, -0.81, -2.07, -1.46, -1.43, -1.91, -1.18, 0.13, -1.12, -1.59, -1.62, -0.11, -0.32, -1.35, -1.44, -2.14, -1.01, -1.84, -0.4, -3.1, -2.14, -1.34, 1.2, -0.44, -0.16, -2.66, -3.36, -2.01, -0.93, -1.13, -0.34, 0.16, -1.75, -1.55, 0.61, -2.15, -0.33, -2.76, -0.75, -1.91, -0.96, -0.95, -0.21, -1.18, -3.26, -1.52, -1.06, -1.58], "report": "Means over 127 cells, each ± its standard error. Learned potentials melted, quenched and relaxed them, and r²SCAN relaxed their middles further.\nLeft out: 1 because an atom of the melt reached an outer face.\nThreshold shift from the blank: −1.08 ± 0.09 V. Single cells scatter by 0.99 V, with quartiles of −1.61, −1.12 and −0.45 V.\nThat is a dipole of −0.40 ± 0.03 D for each added cation, counted positive where the hafnia's side is positive.\nFrom the stack with no layer, the shift would be −0.82 ± 0.09 V. The check against measurements didn't settle which zero is better.\nFormal ionic charges on the same atoms, with no electronic screening, would give −1.03 ± 0.29 V from the blank.\nIn 4 of the cells, HSE06 at fixed atoms moves the shift by +0.03 ± 0.01 V. That isn't included.\nNo measured shift was compared for Ca.\nMeasured with Sr alone, in other stacks: the most negative of five caps of unknown dose (Kirsch et al., Applied Physics Letters, 2008), whose shifts were 0.25 to 0.6 V in size (Sivasubramani et al., VLSI Symposium 2007).\nCa: effective coordination number 4.8, with Ca–O bonds of 2.33 Å. Of its oxygens, 51% also bind Si and 57% Hf. Its depths have a standard deviation of 2.3 Å.\nSr: effective coordination number 5.2, with Sr–O bonds of 2.52 Å. Of its oxygens, 57% also bind Si and 53% Hf. Its depths have a standard deviation of 2.1 Å.\nAgainst the stack with no layer, Si–O–Si bridges change by −1.8 ± 0.2 a cell, and oxygens on just one Si by +3.7 ± 0.3. Against the blank, whose HfO₂ itself opens about two bridges, they change by +0.3 ± 0.2 and −0.4 ± 0.4.\nThickness added to the stack with no layer: +2.39 ± 0.03 Å. The melt was held 2.44 Å taller, by an assumed 33.6 Å³ for each added cation with its oxygen, so this thickness mostly repeats an input.\nGap of the whole slab: 4.70 ± 0.05 eV, against 5.10 in the blank. It is r²SCAN's mean of 3.69 eV, plus the 1.01 eV that HSE06 adds in 4 of the cells.\nIn r²SCAN the highest filled state lies 94% on O, with 33% in the two unmelted outer layers. In r²SCAN the lowest empty state lies 55% on O, 26% on Hf, 11% on Si, 6% on Sr, with 56% in the two unmelted outer layers. A state's shares are as our DFT code divides it among the atoms, and another division would give other shares.\nEnergy to take in a cation from CaO (space group 225, relaxed in r²SCAN in VASP) and SrO (space group 225, relaxed in r²SCAN in VASP): −1.03 ± 0.03 eV. It includes what the fast quench leaves in the glass.\nr²SCAN's root mean square force on the melted atoms was 0.26 eV/Å before it relaxed them. The largest force left in a cell has a median of 0.10 eV/Å, and is at most 2.20.", "run_times": ["melt and quench of 2 cells with the learned potential PET-MAD, 64 runs (160 atoms): 2,532 to 5,174 s each on 4 vCPUs (AMD EPYC, Intel Xeon).", "r²SCAN relaxation in our DFT code, 127 runs (160 atoms): 103 to 1,049 s each on 16 vCPUs (AMD EPYC, Intel Xeon).", "HSE06 single point in our DFT code, 4 runs (160 atoms): 415 to 643 s each on 16 vCPUs (AMD EPYC)."]}